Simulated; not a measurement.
{"formula": "Fe2MnAl", "space_group": "Immm", "property": "plasma frequency and Fermi velocity", "method": {"name": "r²SCAN", "program": "The DFT code and BoltzTraP2 26.3.1", "known_error": "In our tests on 28 metals, its plasma frequencies missed the measured ones by 13% in the median and were mostly too high, most of all in the magnets Fe and FeSn, at 1.7 and 2.6 times the measured."}, "notes": ["BoltzTraP2 interpolated the bands from 855 irreducible k-points. The sums over the Fermi surface are at 300 K, without spin–orbit coupling. The plasma frequency is Drude's, unscreened. All electrons are taken to have one mean free path λ, which isn't calculated. Correlations that make electrons heavier are left out.", "These are the figures of the magnetic order that is given, and can change much with that order.", "The remaining notes are on the crystal's structure and ground state.", "r²SCAN puts the magnetic metals Cr, Fe and Co too low in energy beside many of their compounds, so one that has been made can seem unstable, most of all where that element is among its competing phases.", "r²SCAN can give a metal moments that are too large, or that the real one lacks, and can choose the wrong order."], "caution": "The crystal's structure or ground state is in some doubt; see the notes after the results.", "values": {"plasma_frequency_eV": 2.33, "rms_fermi_velocity_1e5_m_per_s": 2.14, "resistivity_times_mean_free_path_1e-16_ohm_m2": 20.6, "lowest_plasma_frequency_eV": 1.41, "highest_plasma_frequency_eV": 3.12, "resistivity_times_mean_free_path_along_best_axis_1e-16_ohm_m2": 12.3, "resistivity_times_mean_free_path_along_worst_axis_1e-16_ohm_m2": 60.1}, "structure": {"cell": {"a": 3.276, "b": 3.941, "c": 7.814}, "sites": [["Fe", "4i", 0, 0, 0.2459], ["Mn", "2b", 0, 0.5, 0.5], ["Al", "2d", 0.5, 0, 0.5]], "relaxed_in": "r²SCAN", "starting_structure": "a calculated one from the Alexandria database"}, "ground_state": {"method": "r²SCAN", "program": "dft", "energy_above_hull_meV_per_atom": 75, "magnetic_order": "antiferromagnetic", "kind_of_order_is_decided_in_this_method": false}, "notes_on_the_results": {"notes": ["The plasma frequency is 3.12 eV along b, 2.16 along a and 1.41 along c, with a root mean square of 2.33. On their own k-mesh, these sums have 0.58 states per eV and atom at the Fermi level.", "The resistivity times λ is 12.3 × 10⁻¹⁶ Ω m² along b, 20.8 along a and 60.1 along c, with a harmonic mean of 20.6.", "The remaining notes are on the crystal's structure and ground state.", "Another structure of this formula, one from the Materials Project in space group F-43m, lies 61 meV per atom below the crystal.", "The magnetic order is undecided, since the lowest states are too close to rank with confidence.", "Against the structure on which the magnetic orders were first compared, the lowest one's relaxation strains the crystal by up to 3.4%."]}, "run_times": {"this_property": ["r²SCAN single point with band energies, 6 runs (8 atoms, 2,160 k-points, spin-polarised): from 28 s (bands at 132 k-points) to 50 s (bands at 320 k-points) on 16 vCPUs (Intel Xeon), summing to 3.6 min.", "BoltzTraP2, band interpolation and Boltzmann transport, 3 runs (8 atoms, 12 bands): from 5 s (132 irreducible k-points) to 7 s (855 irreducible k-points) on 4 vCPUs (Intel Xeon), summing to 18 s.", "Together these used 59 vCPU-minutes."]}}